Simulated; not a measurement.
{"molecule": "SnMe2Et", "what": "The cross section and rate for the ionisation of ethyldimethyltin by electrons, with its polarisability, in the gas", "formula": "C4H11Sn", "ligands": {"Me": "methyl", "Et": "ethyl"}, "about": "Each species is calculated as one molecule in vacuum, in its lowest form found. Molecules are chosen to fill series, and some have never been made.", "series": ["The ions of MMe2Et, in the gas", "The ions of SnEtX2, in the gas", "The ions of SnMe2X, in the gas", "The ions of SnMeₙEt, in the gas", "The ions of SnMe₃₋ₙEtₙ, in the gas"], "method": {"structure": "The lowest form found of the neutral, a doublet, from starts that the learned potential OrbMol-v2 proposed. It was relaxed in ωB97X-D3(BJ), in PySCF.", "cross_section": "The binary-encounter-Bethe (BEB) model of Kim and Rudd (Phys. Rev. A 50, 3954), a formula with no fitted constant, on the binding and kinetic energies of Hartree–Fock orbitals from PySCF 2.15.1. Those are in def2-TZVP. The level with the largest share (94%) of the orbital that ωB97X-D3(BJ)'s ion lacks is moved to ωB97M-V's vertical ionisation energy, as is any that lies above that, and the others keep Hartree–Fock's energies, which are often too deep. The rates depend strongly on those levels, so they're rougher than the peak. It's the total over all the ions that a collision gives, but leaves out excitation followed by autoionisation. Orbitals of like energies are listed together. Atoms beyond Ne have that basis uncontracted, and SBKJC core potentials, after Huo and Kim (Chem. Phys. Lett. 319, 576). Ionisation from those cores is left out.", "on_G₀W₀'s_levels": "The same sum, on ωB97X-D3(BJ)'s orbitals in that basis, with their binding energies from PySCF's G₀W₀ (density-fitted, by analytic continuation), and with no level moved. Each estimates a band of the photoelectron spectrum, without spin–orbit coupling, though beyond about 20 eV a real band often breaks up into satellites. Levels that DFT puts deeper than 40 eV only keep DFT's energies, and are marked so. A level's make-up is Löwdin's, in the free atoms' orbitals. Each spin has levels of its own, which only roughly stand for the ion's multiplets.", "dipole_and_polarisability": "ωB97M-V without its VV10 term, in PySCF, with all electrons in x2c-TZVPPall and diffuse functions. The polarisability is the electronic part alone, from the dipole in small static fields."}, "checks_against_measurements": ["On 13 measured peak cross sections of main-group molecules (etchants, CO2 and halides of Si, Ga, Ge and Sn), BEB on Hartree–Fock's levels is off by a mean of 1.54 Å² (20.6%), and it misses the limits that were set beforehand (20% in values, 50% in their differences, and 85% of those with the right sign). Its mean signed error is -9.8%, and its largest is 3.71 Å². Its differences between related molecules are 38% off, and 10 of the 11 that are clearly not zero have the right sign. On those 13, BEB on G₀W₀'s levels is off by 22.7%, and misses the limits too. On 7 more (alcohols, oxides of nitrogen and C2H2), which are too few to judge, the two are off by 12.5% and 20.6%, or 16.1% and 19.5% with a rough value for SiMe4.", "The rates, and the cross sections away from the peak, aren't checked.", "On 240 measured photoelectron bands up to 20 eV, of 50 small closed-shell molecules with no metal (matched in order), G₀W₀ is off by a mean of 0.24 eV (1.6%) and at most 1.0 eV, which passes the limit of 3% that was set beforehand. On 58 measured first bands of closed shells, many with heavy atoms, G₀W₀ is off by a mean of 0.15 eV (1.3%) and at most 0.5 eV, which passes the limit of 3% that was set beforehand. Radicals' aren't checked.", "On 16 measured polarisabilities (of hydrides, halides, three metallocenes and OsO4), ωB97M-V is off by a mean of 0.31 Å³ (3.6%), which passes the limit of 6% that was set beforehand, as do its trends. It had no case like this one, so this counts as unchecked."], "vertical_ionisation_energy_eV": {"ωB97M-V": 7.12, "PBE0-D3(BJ)": 7.07, "r²SCAN-D4": 7.11, "B2GP-PLYP-D3(BJ)": 7.07, "CCSD(T)": 7.13}, "Hartree–Fock_orbitals_[binding_eV,kinetic_eV,electrons]": [[7.9, 16.2, 1, "moved to the ionisation energy"], [9.8, 25.9, 1], [10.3, 25.7, 2], [10.7, 25.5, 1], [13.3, 27.6, 2], [13.8, 30.6, 2], [14.4, 24.5, 2], [14.7, 25.3, 6], [15.0, 24.5, 1], [15.2, 22.0, 1], [16.1, 20.6, 1], [16.3, 23.7, 2], [16.6, 18.1, 1], [22.5, 32.6, 2], [24.8, 32.1, 3], [25.3, 30.9, 1], [27.5, 33.7, 2], [305.1, 436.0, 8]], "BEB_cross_section_Å²": {"8 eV": 0.198, "10 eV": 0.649, "12 eV": 1.49, "15 eV": 2.96, "20 eV": 6.74, "30 eV": 11.8, "50 eV": 15.5, "70 eV": 16.0, "100 eV": 15.2, "200 eV": 11.6, "500 eV": 6.62, "1000 eV": 3.97}, "its_peak": {"eV": 66, "Å²": 16.0}, "BEB_rate_coefficient_for_Maxwellian_electrons_m³_per_s": {"kT = 2 eV": {"value": 8.9e-16, "with_the_methods'_highest_and_lowest_ionisation_energies": [8.8e-16, 9.1e-16]}, "kT = 3 eV": {"value": 5.1e-15, "with_the_methods'_highest_and_lowest_ionisation_energies": [5e-15, 5.1e-15]}, "kT = 5 eV": {"value": 2.7e-14, "with_the_methods'_highest_and_lowest_ionisation_energies": [2.7e-14, 2.7e-14]}, "kT = 10 eV": {"value": 1.2e-13, "with_the_methods'_highest_and_lowest_ionisation_energies": [1.2e-13, 1.2e-13]}}, "on_G₀W₀'s_levels": {"G₀W₀_levels_[binding_eV,kinetic_eV,electrons,make-up]": [[7.4, 17.2, 1, "60% Sn 5p"], [9.4, 26.9, 1, "67% C 2p"], [9.8, 26.6, 2, "70% C 2p"], [10.2, 26.3, 1, "72% C 2p"], [12.6, 28.1, 2, "52% C 2p, 46% H 1s"], [13.0, 31.2, 2, "72% C 2p, 24% H 1s"], [13.7, 26.4, 6, "60% C 2p, 35% H 1s"], [14.0, 24.2, 3, "58% C 2p, 34% H 1s"], [14.2, 22.7, 1, "56% C 2p, 27% H 1s"], [15.1, 18.9, 2, "58% C 2p, 24% Sn 5s"], [15.2, 24.1, 2, "64% C 2p, 31% H 1s"], [20.0, 33.4, 2, "39% C 2s, 36% H 1s"], [21.8, 32.9, 3, "52% C 2s, 39% H 1s"], [22.1, 31.4, 1, "51% C 2s, 37% H 1s"], [23.9, 34.3, 2, "60% C 2s, 29% H 1s"], [279.2, 435.6, 8, "99% C 1s", "DFT's"]], "BEB_cross_section_Å²": {"8 eV": 0.109, "10 eV": 0.571, "12 eV": 1.52, "15 eV": 3.47, "20 eV": 7.73, "30 eV": 13.3, "50 eV": 17.2, "70 eV": 17.6, "100 eV": 16.6, "200 eV": 12.6, "500 eV": 7.15, "1000 eV": 4.27}, "its_peak": {"eV": 64, "Å²": 17.6}, "BEB_rate_coefficient_for_Maxwellian_electrons_m³_per_s": {"kT = 2 eV": 8.6e-16, "kT = 3 eV": 5.4e-15, "kT = 5 eV": 3e-14, "kT = 10 eV": 1.4e-13}, "agreement": "Its first level, at 7.43 eV, is 4% above ωB97M-V's vertical ionisation energy without its spin–orbit shift. Its peak is 10% above that on Hartree–Fock's levels, and its rate at kT = 3 eV is 7% above theirs."}, "in_ωB97M-V": {"dipole_moment_D": 0.33, "mean_polarisability_Å³": 14.7}, "atoms_in_ωB97X-D3(BJ)_Å": "Sn 0.000 0.000 0.000; C -1.449 -0.629 1.465; H -2.413 -0.859 0.989; H -1.101 -1.521 2.006; H -1.605 0.185 2.191; C -0.731 1.836 -0.858; H -0.921 2.561 -0.050; H -1.673 1.668 -1.401; H 0.004 2.267 -1.552; C 1.585 1.550 2.120; C 1.825 0.469 1.061; H 0.839 1.230 2.866; H 2.509 1.798 2.670; H 1.213 2.486 1.670; H 2.209 -0.455 1.521; H 2.580 0.796 0.329", "run_times": ["ωB97X-D3(BJ) relaxations of a neutral species, with its vibrations, and its single points in four functionals and with spin–orbit coupling, and its ions at that structure, its Hartree–Fock orbitals and its dipole in small fields, in PySCF (16 atoms): 385 s on 8 vCPUs (Intel Xeon).", "ωB97X-D3(BJ) single points of a neutral and its cation, with the neutral's Hartree–Fock orbitals and G0W0 levels, in PySCF (16 atoms): 127 s on 4 vCPUs (Intel Xeon)."]}